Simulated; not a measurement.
{"formula": "ZrAu6In", "space_group": "C2/m", "property": "optical response and colour of a metal", "method": {"name": "r²SCAN", "program": "dft", "known_error": "In our tests on 21 metals, its reflectance near 633 nm missed the measured one by 4 percentage points in the median, but by 19 to 28 in copper, TiN and AuAl₂, and in an earlier test by 38 in VN."}, "notes": ["The spectrum is that of independent particles, without local fields or spin–orbit coupling. The free electrons' damping isn't calculated, but taken as 0.1 eV. The transitions between bands are smeared by 0.1 eV, and their lifetimes, which would smooth peaks and dips, are left out.", "A reflectance is a flat surface's at normal incidence, and the colour is that of its mirror reflection in daylight. They and ε are means over polarisations. The film is free-standing and has that mean ε, and the sunlight is AM1.5G. The sphere is far smaller than the wavelength, and a value for a range is a mean over photon energy.", "r²SCAN puts the filled d bands of Au too high, so any transitions from them begin too low, in a true metal by some tenths of an eV.", "The lowest plasmon is taken as the first energy at which ε₁ rises through zero with an ε₂ under 2, or under 5 if that zero is sharp. The strongest peak of energy loss can lie far higher. Over 8 eV ε₁ often grazes zero, so the plasmon can be many eV wide, and another zero could have counted. Its energy hasn't been tested against measurement."], "values": {"unscreened_plasma_energy_of_free_electrons_eV": 3.86, "least_unscreened_plasma_energy_over_polarisations_eV": 2.99, "polarisation_of_plasmon_and_onset": "in the direction in which the crystal conducts best", "lowest_plasmon_eV": 11.17, "interband_onset_eV": null, "reflectance_percent": {"450 nm": 59, "550 nm": 61, "633 nm": 65, "650 nm": 66}, "permittivity_at_633_nm": {"ε1": -8.7, "ε2": 26}, "interband_ε2": {"0.5 eV": 43, "0.75 eV": 50, "1 eV": 48, "1.25 eV": 51, "1.5 eV": 45, "2 eV": 25, "3 eV": 16, "5 eV": 7.1}, "plasmonic_quality_−ε1/ε2_at_633_nm": 0.33, "colour_CIELAB": {"L*": 83, "a*": 2, "b*": 3, "C*": 3}, "sunlight_absorbed_by_an_opaque_piece_percent": 36, "daylight_through_a_10_nm_film_percent": 19, "width_of_hyperbolic_range_eV": 0.0, "absorption_of_a_small_sphere_in_water_um2_per_um3": {"400 to 700 nm": 13, "700 to 1350 nm": 3.0}, "mean_interband_ε2_from_800_to_2500_nm": 48}, "structure": {"cell": {"a": 9.257, "b": 4.248, "c": 8.279, "beta": 115.75}, "sites": [["Zr", "2a", 0, 0, 0], ["Au", "4i", 0.2462, 0, 0.3693], ["Au", "4i", 0.2545, 0, 0.8799], ["Au", "4i", 0.4987, 0, 0.7509], ["In", "2c", 0, 0, 0.5]], "relaxed_in": "r²SCAN", "starting_structure": "a calculated one from the Alexandria database"}, "ground_state": {"method": "r²SCAN", "program": "dft", "energy_above_hull_meV_per_atom": 31, "magnetic_order": "none"}, "notes_on_the_results": {"notes": ["The free electrons' plasma energy is 3.86 eV (4.5 along b, 4.0 at 28° from a and 3.0 at 54° from c). The plasmon is given for light polarised in the direction in which the crystal conducts best. That polarisation's ε₁ first rises through zero at 0.55 eV, but with an ε₂ of 53 that is too damped to count as a plasmon. The lowest zero that is sharp, or has little loss, is the plasmon at 11.17 eV.", "Up to 8 eV, the mean ε₂ of the transitions between bands has a local peak of 51 at 1.2 eV. For light polarised in the direction in which the crystal conducts best, the ε₂ of the transitions between bands is already over 1 at 0.3 eV, the lowest energy that is looked at, so no onset is given. A clear window, in which it stays under 1 just above the plasmon, is looked for only where the plasmon lies under 5 eV.", "At 633 nm, depending on the polarisation, the reflectance runs from 60 to 69%, a contrast of 8 points by the unrounded values.", "The absorption of a small sphere of it in water has no strong, clear peak between 0.5 and 5 eV, but rises to 69 μm² per μm³ by 5 eV. The sphere's plasmon needs ε₁ near −3.5 and a small ε₂.", "From 1.23 eV to 1.91 eV, ε₁ is negative for one polarisation and positive for another, and that is the widest of several such stretches. But to count as hyperbolic it has to be larger in size than ε₂ in both, and no such range is 0.05 eV wide. Within that stretch it comes nearest at 1.52 eV, where ε is −9.8 + 43i along b and 9.3 + 42i nearly perpendicular to the bc plane."]}, "run_times": {"this_property": ["r²SCAN single point with independent-particle optics (8 atoms, 400 k-points, 200-point k-mesh for the optics, 120 bands, k·p interpolation between the k-points): 2.4 min on 4 vCPUs (AMD EPYC)."]}}